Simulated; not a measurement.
{"formula": "Rb2SiSe3", "space_group": "C2/m", "property": "effective masses", "method": {"name": "r²SCAN+rVV10 without spin–orbit coupling or phonons, as the bare bands' conductivity masses, averaged over each edge's carriers at 300 K", "program": "The DFT code and BoltzTraP2 26.3.1", "known_error": "In our tests against HSE06 with spin–orbit coupling, r²SCAN's mean masses were 8% off for the electrons of 12 semiconductors and 13% off for the holes of nine, which were mostly too light."}, "notes": ["A carrier's mass is the harmonic mean over directions.", "The distance to the next band is the least at one k-point, among the states within 0.1 eV of the edge.", "Coordinates of k are in the reciprocal axes of the conventional cell.", "The remaining notes are on the crystal's structure and ground state.", "The gap in r²SCAN+rVV10 is typically 20 to 30% too narrow, by our tests."], "structure": {"cell": {"a": 13.625, "b": 7.073, "c": 9.849, "beta": 124.31}, "sites": [["Rb", "4i", 0.0847, 0, 0.3658], ["Rb", "4i", 0.3043, 0, 0.1824], ["Si", "4i", 0.3832, 0, 0.818], ["Se", "4g", 0, 0.2552, 0], ["Se", "4i", 0.2047, 0, 0.7749], ["Se", "4i", 0.3901, 0, 0.5983]], "relaxed_in": "r²SCAN+rVV10", "starting_structure": "a calculated one, made by putting other elements into a structure from the Materials Project or the Crystallography Open Database and relaxing it with the learned potential PET-OMat"}, "values": {"electron_mass_mₑ": 0.91, "electron_masses_by_direction_mₑ": {"at 19° from [101]": 0.66, "along b": 0.72, "at 3° from [10−1]": 2.6}, "electron_density_of_states_mass_mₑ": 1.0, "effective_density_of_conduction_states_at_300_K_per_cm3": 2.7e+19, "conduction_bottom_at": "zone-boundary point k = (1, 0, −0.5)", "distance_to_the_next_conduction_band_eV": 0.86, "hole_mass_mₑ": 2.1, "hole_masses_by_direction_mₑ": {"along b": 1.6, "at 4° from the normal to the ab plane": 1.9, "at 4° from a": 4.1}, "hole_density_of_states_mass_mₑ": 2.0, "effective_density_of_valence_states_at_300_K_per_cm3": 7.3e+19, "valence_top_at": "Γ", "distance_to_the_next_valence_band_eV": 0.08}, "ground_state": {"method": "r²SCAN+rVV10", "program": "dft", "energy_above_hull_meV_per_atom": 0, "magnetic_order": "none"}, "run_times": {"this_property": ["r²SCAN+rVV10 single point with band energies, 5 runs (12 atoms, 30 k-points): from 7 s (bands at 44 k-points) to 59 s (bands at 320 k-points) on 16 vCPUs, summing to 1.8 min.", "BoltzTraP2, band interpolation and Boltzmann transport (12 atoms, 5 bands, 454 irreducible k-points): 4 s on 4 vCPUs (AMD EPYC).", "Together these used 29 vCPU-minutes."]}}